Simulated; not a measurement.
{"formula": "La8CoRh2Pd", "space_group": "P2/m", "property": "plasma frequency and Fermi velocity", "method": {"name": "r²SCAN", "program": "The DFT code and BoltzTraP2 26.3.1", "known_error": "In our tests on 28 metals, its plasma frequencies missed the measured ones by 13% in the median and were mostly too high, most of all in the magnets Fe and FeSn, at 1.7 and 2.6 times the measured."}, "notes": ["BoltzTraP2 interpolated the bands from 1146 irreducible k-points. The sums over the Fermi surface are at 300 K, without spin–orbit coupling. The plasma frequency is Drude's, unscreened. All electrons are taken to have one mean free path λ, which isn't calculated. Correlations that make electrons heavier are left out.", "The remaining notes are on the crystal's structure and ground state.", "r²SCAN puts the magnetic metals Cr, Fe and Co too low in energy beside many of their compounds, so one that has been made can seem unstable, most of all where that element is among its competing phases."], "structure": {"cell": {"a": 6.532, "b": 8.584, "c": 6.878, "beta": 91.73}, "sites": [["La", "2m", 0.3579, 0, 0.7335], ["La", "2n", 0.376, 0.5, 0.7316], ["La", "4o", 0.1262, 0.2313, 0.2369], ["Co", "1a", 0, 0, 0], ["Rh", "2l", 0.5, 0.2505, 0.5], ["Pd", "1b", 0, 0.5, 0]], "relaxed_in": "r²SCAN", "starting_structure": "a calculated one from the Alexandria database"}, "values": {"plasma_frequency_eV": 2.2, "rms_fermi_velocity_1e5_m_per_s": 2.58, "resistivity_times_mean_free_path_1e-16_ohm_m2": 29.4, "lowest_plasma_frequency_eV": 1.98, "highest_plasma_frequency_eV": 2.57, "resistivity_times_mean_free_path_along_best_axis_1e-16_ohm_m2": 22.8, "resistivity_times_mean_free_path_along_worst_axis_1e-16_ohm_m2": 35.7}, "ground_state": {"method": "r²SCAN", "program": "dft", "energy_above_hull_meV_per_atom": 71, "magnetic_order": "none"}, "notes_on_the_results": {"notes": ["The plasma frequency is 2.57 eV along a, 2.00 along b and 1.98 along c, with a root mean square of 2.20. On their own k-mesh, these sums have 0.89 states per eV and atom at the Fermi level.", "The resistivity times λ is 22.8 × 10⁻¹⁶ Ω m² at 3° from the normal to the bc plane, 33.1 at 3° from c and 35.7 along b, with a harmonic mean of 29.4."]}, "run_times": {"this_property": ["r²SCAN single point with band energies, 8 runs (12 atoms, 108 k-points): from 22 s (bands at 65 k-points) to 48 s (bands at 573 k-points) on 16 vCPUs, summing to 5.2 min.", "BoltzTraP2, band interpolation and Boltzmann transport, 4 runs (12 atoms): from 3 s (9 bands, 65 irreducible k-points) to 8 s (9 bands, 1,146 irreducible k-points) on 4 vCPUs (Intel Xeon), summing to 17 s.", "Together these used 84 vCPU-minutes."]}}